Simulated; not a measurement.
{"formula": "C12H36Cl2P4W", "space_group": "I-42m", "property": "Bader charges", "method": {"name": "r²SCAN+rVV10, with Bader's analysis of the density", "program": "our DFT code", "known_error": "In our tests on over 100 crystals, our DFT code's and VASP's mean charges of an element differed by 0.01 e in the median, and by about 0.3 e at most, in perchlorates, where our DFT code's match a calculation with all the electrons."}, "notes": ["A Bader charge is not an oxidation state: in a salt it's usually smaller, and in an alloy it also counts how the atoms share the space.", "Our own script averages the atoms' charges, and gives any maximum of the density on a bond between two like atoms of a non-metal or metalloid to those atoms.", "The values leave out spin–orbit coupling.", "The remaining notes are on the crystal's structure and ground state.", "Without a U, the gap in r²SCAN+rVV10 of a compound with moments on an open d shell can be several times too narrow.", "With spin–orbit coupling a gap in r²SCAN+rVV10 is usually too narrow, so it needn't be nearer the real one than the gap without.", "The magnetic orders were compared without spin–orbit coupling, which is strong on W, and can change which is lowest.", "r²SCAN+rVV10 can choose the wrong magnetic order, or give one to a crystal that really has none."], "caution": "The crystal's structure or ground state is in some doubt; see the notes after the results.", "values": {"mean_charges_e": {"W": 1.18, "C": -0.64, "P": 1.66, "H": 0.03, "Cl": -0.69}, "mean_basin_volumes_Å3": {"W": 16.4, "C": 12.2, "P": 11.2, "H": 6.6, "Cl": 33.1}}, "structure": {"cell": {"a": 9.37, "c": 11.925}, "sites": [["W", "2a", 0, 0, 0], ["C", "8i", 0.2295, 0.2295, 0.4159], ["C", "16j", 0.1287, 0.3371, 0.1193], ["P", "8i", 0.1833, 0.1833, 0.0345], ["H", "8i", 0.1508, 0.1508, 0.4436], ["H", "16j", 0.0547, 0.404, 0.0725], ["H", "16j", 0.0739, 0.2977, 0.1938], ["H", "16j", 0.0992, 0.2789, 0.6444], ["H", "16j", 0.1904, 0.3231, 0.8643], ["Cl", "4e", 0, 0, 0.2073]], "relaxed_in": "r²SCAN+rVV10", "starting_structure": "a calculated one from the Materials Project"}, "ground_state": {"method": "r²SCAN+rVV10", "program": "our DFT code", "energy_above_hull_meV_per_atom": 48, "magnetic_order": "ferromagnetic", "kind_of_order_is_decided_in_this_method": false}, "notes_on_the_results": {"notes": ["The basins leave out 2% of the cell, where the density is under 0.001 electrons per bohr³.", "The remaining notes are on the crystal's structure and ground state.", "The magnetic order is undecided, since the lowest states are too close to rank with confidence. The spins lie 8.9 Å or more apart and hardly couple, so they would be paramagnetic at all but the lowest temperatures.", "The gap depends on the order: in r²SCAN+rVV10 and on the same k-points, another state, with opposed spins and no net moment, has a gap that is 0.09 eV wider."]}, "run_times": {"this_property": ["Our DFT code, r²SCAN+rVV10 single point with Bader charges (55 atoms, 72 k-points, spin-polarised): 46 s on 16 vCPUs (AMD EPYC)."]}}